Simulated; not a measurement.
{"formula": "Li2NiCo(PO4)2", "space_group": "P2_1/m", "property": "relaxed structure and formation energy", "method": {"name": "r²SCAN+U (U = 2.4 eV on Ni and 2.3 eV on Co)", "program": "dft", "known_error": "On oxides and halides with a U in our tests, it missed measured formation enthalpies by 0.03 eV per atom and volumes by 1% on average. Its competing phases and elements may have used any of our builds. Put on one zero, their energies agreed within 0.13 meV per atom in nine of ten, but about one magnetic run in fifty ended in another state."}, "notes": ["A learned potential took the relaxation's first steps, and DFT finished it. No distortion of lower symmetry was looked for, except any that an order of spins or orbitals brings, so the crystal may be unstable against one.", "The hull is built from a list of measured and predicted phases of these elements, in the same method. Most of those were relaxed by a learned potential and then loosely by DFT, which in a few left the potential's cell as it was.", "The energies of the metals with a U, and of O₂, F₂ and Cl₂, each have a shift that is fitted to measured formation enthalpies.", "A label such as Li1 counts that element's sites, in the structure's order.", "The formation energy is relative to bcc Li, Ni's fitted energy, Co's fitted energy, black P (measured enthalpies usually start from red P or else from white P, which lies higher) and O₂'s fitted energy.", "Our list of phases has no other structure of this formula, so none was compared.", "The relaxed crystal is itself among the listed phases, one from the Materials Project.", "In our tests on oxides, the gap in r²SCAN with a U missed measured ones by 0.5 eV on average, and was about as often too wide as too narrow.", "r²SCAN+U can choose the wrong magnetic order, or give one to a crystal that really has none."], "caution": "Some of these results are doubtful; see the notes after them.", "structure": {"cell": {"a": 4.69, "b": 5.89, "c": 10.107, "beta": 89.94}, "sites": [["Li", "2a", 0, 0, 0], ["Li", "2d", 0.5, 0, 0.5], ["Ni", "2e", 0.0184, 0.25, 0.2777], ["Co", "2e", 0.4811, 0.25, 0.7778], ["P", "2e", 0.5845, 0.25, 0.0968], ["P", "2e", 0.9177, 0.25, 0.5917], ["O", "2e", 0.2415, 0.25, 0.596], ["O", "2e", 0.2597, 0.25, 0.1007], ["O", "2e", 0.7048, 0.25, 0.9549], ["O", "2e", 0.7951, 0.25, 0.4501], ["O", "4f", 0.2217, 0.5426, 0.337], ["O", "4f", 0.2755, 0.5433, 0.832]], "relaxed_in": "r²SCAN+U (U = 2.4 eV on Ni and 2.3 eV on Co)", "before_relaxation": {"source": "a calculated one from the Materials Project", "space_group": "P2_1/m", "cell": {"a": 4.741, "b": 5.966, "c": 10.204, "beta": 90.01}, "sites": [["Li", "2a", 0, 0, 0], ["Li", "2d", 0.5, 0, 0.5], ["Ni", "2e", 0.0159, 0.25, 0.2767], ["Co", "2e", 0.4819, 0.25, 0.7761], ["P", "2e", 0.5823, 0.25, 0.0953], ["P", "2e", 0.9193, 0.25, 0.5929], ["O", "2e", 0.2434, 0.25, 0.597], ["O", "2e", 0.2584, 0.25, 0.1007], ["O", "2e", 0.7015, 0.25, 0.9533], ["O", "2e", 0.7981, 0.25, 0.4512], ["O", "4f", 0.2184, 0.5432, 0.3357], ["O", "4f", 0.2771, 0.5441, 0.8337]]}}, "values": {"formation_energy_eV_per_atom": -2.272, "energy_above_hull_meV_per_atom": 0, "band_gap_eV": 3.51, "gap_is_direct": true, "least_direct_gap_eV": 3.51, "density_g_per_cm3": 3.82, "volume_Å3_per_atom": 9.97, "magnetic_order": "antiferromagnetic", "kind_of_order_is_decided_in_this_method": true, "net_moment_μB_per_formula_unit": 0.0, "dimensions_of_bonding": 3, "is_polar": false, "nearest_neighbours_Å": {"P–O": 1.52, "Ni–O": 2.03, "Co–O": 2.05, "Li–O": 2.07}, "neighbours": {"Li1 and Li2": "6 O at 2.07 to 2.17 Å [LiO₆ octahedron, angles 72 to 108°]", "Ni": "6 O at 2.03 to 2.15 Å [NiO₆ octahedron, angles 69 to 114°]", "Co": "6 O at 2.05 to 2.19 Å [CoO₆ octahedron, angles 68 to 115°]", "P1 and P2": "4 O at 1.52 to 1.56 Å", "O1 and O3": "1 P at 1.52 to 1.54 Å, 2 Li at 2.07 to 2.14 Å and 1 Co at 2.08 to 2.15 Å", "O2 and O4": "1 P at 1.52 to 1.54 Å, 1 Ni at 2.03 to 2.12 Å and 2 Li at 2.08 to 2.17 Å", "O5 and O6": "1 P at 1.56 Å, 1 Ni at 2.06 to 2.15 Å, 1 Li at 2.12 to 2.15 Å and 1 Co at 2.05 to 2.19 Å"}, "shortest_distances_of_other_pairs_Å": {"Li–Li": 2.95, "Li–Ni": 3.17, "Li–Co": 3.17, "Ni–Co": 3.81}, "lowest_mixture_of_other_formulas": [{"formula": "Li4Ni3Co(PO4)4", "space_group": "Pm", "share_of_atoms": 0.667, "formation_energy_eV_per_atom": -2.268, "structure_is_from": "the Materials Project"}, {"formula": "LiCoPO4", "space_group": "Pnma", "share_of_atoms": 0.333, "formation_energy_eV_per_atom": -2.282, "structure_is_from": "the Materials Project"}], "energy_above_that_mixture_meV_per_atom": 0}, "notes_on_the_results": {"notes": ["Through its 6 O, Li1 shares edges with 2 Li, 2 Ni and 2 P, and corners with 4 Co and 2 P. Through its 6 O, Li2 shares edges with 2 Li, 2 Co and 2 P, and corners with 4 Ni and 2 P. Through its 6 O, Ni shares edges with 2 Li and 1 P, and corners with 4 Li, 4 Co and 4 P. Through its 6 O, Co shares edges with 2 Li and 1 P, and corners with 4 Li, 4 Ni and 4 P. Through its 4 O, P1 shares edges with 2 Li and 1 Ni, and corners with 2 Li, 1 Ni and 3 Co. Through its 4 O, P2 shares edges with 2 Li and 1 Co, and corners with 2 Li, 3 Ni and 1 Co.", "Occupations of the d shells' natural orbitals, out of 1 for each spin, with U = 2.3 eV on Co and 2.4 eV on Ni: Ni, majority 1.00 × 5 and minority 1.00 × 3, 0.12 × 2; Co, majority 1.00 × 5 and minority 1.00, 0.99, 0.10 × 2, 0.04.", "The electrons with a U may settle in several states, and this is the lowest that a search found in this cell.", "The band gap is direct, at the zone-boundary point k = (0, 0, 0.5). Here k is in the reciprocal axes of the conventional cell."]}, "run_times": {"relaxation_and_ground_state": ["The learned potential PET-OMat, first guess at the structure, which DFT may not use (28 atoms): 13 s on 4 vCPUs (AMD EPYC).", "r²SCAN+U single point, 27 runs (spin-polarised): from 9 s (56 atoms, 15 k-points, light settings) to 51 s (28 atoms, 128 k-points) on 16 vCPUs, summing to 9.4 min.", "r²SCAN+U single point, 13 runs (28 atoms, light settings): from 17 s (24 k-points) to 46 s (24 k-points, spin-polarised) on 4 vCPUs, summing to 7.2 min.", "r²SCAN+U search for the lowest filling of the orbitals, 2 runs (28 atoms, 12 k-points, spin-polarised, light settings): 56 s to 7.7 min each on 4 vCPUs (Intel Xeon).", "r²SCAN+U relaxation (28 atoms, 36 k-points, spin-polarised, 6 steps): 21 s on 16 vCPUs (Intel Xeon).", "r²SCAN+U single point with band energies, 2 runs (28 atoms, 128 k-points, spin-polarised): 48 s (bands at 17 k-points) and 2.1 min (bands at 93 k-points) on 16 vCPUs (Intel Xeon).", "Together these used 4.5 vCPU-hours."]}}